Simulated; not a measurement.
{"formula": "Li2MnO2", "space_group": "P-3m1", "property": "Bader charges", "method": {"name": "r²SCAN+U (U = 1.7 eV on Mn), with Bader's analysis of the density", "program": "our DFT code", "known_error": "In our tests on over 100 crystals, our DFT code's and VASP's mean charges of an element differed by 0.01 e in the median, and by about 0.3 e at most, in perchlorates, where our DFT code's match a calculation with all the electrons."}, "notes": ["A Bader charge is not an oxidation state: in a salt it's usually smaller, and in an alloy it also counts how the atoms share the space.", "Our own script averages the atoms' charges, and gives any maximum of the density on a bond between two like atoms of a non-metal or metalloid to those atoms.", "The remaining notes are on the crystal's structure and ground state.", "A non-collinear magnetic order, of which none was calculated, may be lower.", "In our tests on oxides of divalent Mn or Ni, the gap in r²SCAN with a U was mostly too narrow, by up to 1.8 eV.", "r²SCAN+U can choose the wrong magnetic order, or give one to a crystal that really has none."], "caution": "The crystal's structure or ground state is in some doubt; see the notes after the results.", "structure": {"cell": {"a": 3.169, "c": 5.268}, "sites": [["Li", "2d", "1/3", "2/3", 0.3703], ["Mn", "1a", 0, 0, 0], ["O", "2d", "1/3", "2/3", 0.7519]], "relaxed_in": "r²SCAN+U (U = 1.7 eV on Mn)", "starting_structure": "a measured one from the Crystallography Open Database"}, "values": {"mean_charges_e": {"Li": 0.87, "Mn": 1.44, "O": -1.59}, "mean_basin_volumes_Å3": {"Li": 2.8, "Mn": 9.9, "O": 15.2}}, "ground_state": {"method": "r²SCAN+U", "program": "our DFT code", "energy_above_hull_meV_per_atom": 6, "magnetic_order": "antiferromagnetic"}, "notes_on_the_results": {"notes": ["The remaining notes are on the crystal's structure and ground state.", "In its magnetic order, a distortion shifts atoms by up to 0.02 Å, which is averaged out in the structure that is given."]}, "run_times": {"this_property": ["Our DFT code, r²SCAN+U single point with Bader charges (20 atoms, 288 k-points, spin-polarised): 32 s on 16 vCPUs (AMD EPYC)."]}}